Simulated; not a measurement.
{"formula": "Ag2CdSnTe3S", "space_group": "Cm", "property": "lattice thermal conductivity", "of": {"temperature_K": 300}, "method": {"name": "the phonons' Boltzmann equation with three-phonon, four-phonon and isotope scattering, and wave-like tunnelling between branches, on forces from r²SCAN+rVV10", "program": "The DFT code, phono3py 4.13 and FourPhonon 1.3, with our own scripts for the force constants", "known_error": "In our test of r²SCAN near 300 K on 7 crystals with such strongly damped phonons, it was typically a factor of 1.4 from the measured value, and mostly too low."}, "notes": ["Te and S are ordered here on sites with like surroundings, over which a real sample may mix them at random. The conductivity is the ordered model's. Scattering by disorder is left out, so the disordered alloy's may be several times lower, above all where it mixes unlike masses.", "The conductivity is a mean over directions, for the perfect lattice as it is at 0 K, whether or not that survives to this temperature.", "The force constants were fitted to the forces in 178 randomly displaced supercells, without the long-range forces of Born charges, for which the crystal's gap in r²SCAN+rVV10 is too narrow.", "The strongest bonds set the cubic forces' share, which says little of a loosely held atom.", "The carriers' medians are weighted by the heat that each mode carries, and that of the free path needn't be the product of the other two. These medians follow whichever modes still carry the heat, so more scattering can raise them.", "Branches are counted from the lowest at each wavevector.", "The phonons' mesh has 1,458 wavevectors, and a listed mode's share of the heat is that of all its equivalent wavevectors together. The modes nearest Γ also stand for the longer waves that the mesh misses, so their shares, and those of the lowest frequencies, depend on the mesh. The four-phonon rates are sampled at random, so the lifetime and share of a mode that is scattered mostly that way can be far off.", "Tunnelling between branches is in the conductivity, and is left out of the shares of the heat and of the medians.", "The grains' walls are taken to scatter every phonon. The values by axis within one grain have the bulk crystal's tunnelling.", "An element's sites are numbered in the order in which the structure lists them.", "Wavevectors q are in the reciprocal axes of the conventional cell.", "The values leave out spin–orbit coupling.", "The remaining notes are on the crystal's structure and ground state.", "The ground state's two gaps alone don't show whether spin–orbit coupling has inverted the bands.", "r²SCAN+rVV10 puts Cu's and Ag's filled d levels too high, so such a compound's gap is typically 0.6 to 1.1 eV too narrow, and can close."], "caution": "Some of these results are doubtful; see the notes after them.", "values": {"conductivity_W_per_m_K": 0.7, "conductivity_by_axis_W_per_m_K": {"a": 0.8, "b": 0.71, "c": 0.68}, "principal_conductivities_W_per_m_K": [0.6, 0.71, 0.8], "isotopically_pure_conductivity_W_per_m_K": 0.71, "conductivity_in_100_nm_grains_W_per_m_K": 0.52, "conductivity_by_axis_within_one_100_nm_grain_W_per_m_K": {"a": 0.6, "b": 0.54, "c": 0.48}, "frequency_below_which_heat_is_carried_in_100_nm_grains_cm-1": {"50%": 27, "90%": 75}, "percent_of_heat_by_the_lowest_three_branches_in_100_nm_grains": 54, "lattice_thermal_diffusivity_mm2_per_s": 0.54, "isochoric_heat_capacity_MJ_per_m3_K": 1.3, "heat_carriers": {"median_free_path_nm": 27, "median_speed_km_per_s": 1.4, "median_lifetime_ps": 18, "percent_of_heat_capacity_that_carries_half_the_heat": 0.44}, "frequency_below_which_heat_is_carried_cm-1": {"50%": 18, "90%": 70}, "percent_of_heat_by_frequency_cm-1": {"0 to 10": 21, "10 to 20": 32, "20 to 30": 14, "30 to 40": 9, "40 to 50": 6, "50 to 60": 4, "60 to 70": 4, "70 to 80": 5, "over 80": 5}, "percent_of_heat_by_branch": {"1": 26, "2": 27, "3": 14, "4": 3, "5": 4, "6": 5, "7 to 24": 21}, "modes_that_carry_the_most_heat": [{"branch": 1, "at": "q = (1/9, 1/9, 0)", "equivalent_wavevectors": 4, "frequency_cm-1": 9, "speed_km_per_s": 1.7, "lifetime_ps": 88, "percent_of_heat": 3.0}, {"branch": 1, "at": "q = (1/9, 1/9, −1/9)", "equivalent_wavevectors": 4, "frequency_cm-1": 9, "speed_km_per_s": 1.7, "lifetime_ps": 86, "percent_of_heat": 2.8}, {"branch": 3, "at": "q = (0, 0, 1/9)", "equivalent_wavevectors": 2, "frequency_cm-1": 18, "speed_km_per_s": 2.8, "lifetime_ps": 36, "percent_of_heat": 2.2}, {"branch": 3, "at": "q = (0, 1/9, 0)", "equivalent_wavevectors": 2, "frequency_cm-1": 14, "speed_km_per_s": 3.2, "lifetime_ps": 35, "percent_of_heat": 2.2}, {"branch": 3, "at": "q = (1/9, 0, −1/9)", "equivalent_wavevectors": 2, "frequency_cm-1": 17, "speed_km_per_s": 3.1, "lifetime_ps": 30, "percent_of_heat": 2.1}, {"branch": 2, "at": "q = (0, 1/9, 0)", "equivalent_wavevectors": 2, "frequency_cm-1": 7, "speed_km_per_s": 1.8, "lifetime_ps": 110, "percent_of_heat": 2.0}, {"branch": 1, "at": "q = (1/9, 0, −1/9)", "equivalent_wavevectors": 2, "frequency_cm-1": 7, "speed_km_per_s": 1.4, "lifetime_ps": 140, "percent_of_heat": 1.9}, {"branch": 2, "at": "q = (1/9, 0, −1/9)", "equivalent_wavevectors": 2, "frequency_cm-1": 7, "speed_km_per_s": 1.3, "lifetime_ps": 140, "percent_of_heat": 1.8}], "heat_capacity_weighted_anharmonic_linewidth_percent_of_frequency": 6.3, "cubic_forces_at_classical_thermal_displacements_percent_of_harmonic": 25, "four_phonon_percent_of_heat_carrying_phonons_scattering": 29, "tunnelling_percent_of_conductivity": 13}, "structure": {"cell": {"a": 8.717, "b": 8.92, "c": 7.634, "beta": 124.19}, "sites": [["Ag", "4b", 0, 0.2223, 0], ["Cd", "2a", 0.4851, 0, 0.4593], ["Sn", "2a", 0.0106, 0, 0.4704], ["Te", "2a", 0.6248, 0, 0.2001], ["Te", "4b", 0.1201, 0.2478, 0.7316], ["S", "2a", 0.1262, 0, 0.2415]], "relaxed_in": "r²SCAN+rVV10", "starting_structure": "a calculated one from the Open Quantum Materials Database"}, "ground_state": {"method": "r²SCAN+rVV10", "program": "dft", "energy_above_hull_meV_per_atom": 53, "magnetic_order": "none"}, "notes_on_the_results": {"notes": ["The direction of the lowest principal value lies 4° from the normal to a and b.", "The conductivity would be 43% higher without four-phonon scattering, and 1% lower in the relaxation-time approximation.", "Our own correction for the longest sound waves, which phono3py's mesh samples poorly, gives 13% of the conductivity.", "Tunnelling isn't calculated again for the mean values without four-phonon scattering, with one isotope of each element and in grains, but is held at 0.09 W/(m K).", "By the fitted force constants, the lowest optical mode at Γ is 26 cm⁻¹, with 51% of its kinetic energy on Ag, 31% on Te (18% on Te2 and 13% on Te1) and 14% on Cd; and the lowest mode of the waves that double the cell, at q = (0, 0, 1/2), is 17 cm⁻¹, with 68% of its kinetic energy on Ag and 31% on Te (19% on Te2 and 12% on Te1). Under 40 cm⁻¹ the fit can be off by tens of cm⁻¹, and can hide a weak instability.", "At 300 K its phonons are strongly damped. Heat then also shifts their frequencies, which is left out, and can change the value by a third or more.", "A separate calculation of its harmonic spectrum, by frozen waves, found no imaginary mode at its own wavevectors."]}, "run_times": {"this_property": ["Drawing of randomly displaced supercells: 1 s on 4 vCPUs (Intel Xeon).", "r²SCAN+rVV10 single point, 182 runs: from 19 s (32 atoms, 16 k-points) to 97 s (40 atoms, 60 k-points) on 16 vCPUs (AMD EPYC), summing to 1.7 h.", "phono3py and FourPhonon, phonon Boltzmann transport with three-phonon scattering and randomly sampled four-phonon processes, after a fit of force constants to given forces (8 atoms, 1,458 three-phonon q-points): 7.8 min on 16 vCPUs (AMD EPYC).", "Together these used 30 vCPU-hours."]}}